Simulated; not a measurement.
{"formula": "Li2AgGe", "space_group": "R-3m", "property": "surface energy and work function", "of": {"face": "(1 0 -1 1)", "terminations": ["Li, with Ag at 0.24 Å and Ge at 0.48 Å beneath it as cut", "Li, with Ag at 0.24 Å and Ag at 0.50 Å beneath it as cut"]}, "method": {"name": "r²SCAN on a slab", "program": "dft", "known_error": "In our r²SCAN tests, work functions were 0.2 eV too low on average and up to 0.7 (37 faces of 16 crystals), and five elements' mean surface energies within 21% of measurement; compounds' are untested."}, "notes": ["The surface stress is rough: in our test on one face of a metal, it went from 0.8 to 1.9 N/m with the mesh and the thickness.", "The slab's two sides differ, so its energy and stress are their means, and any pair of numbers is in the order of the terminations.", "The slab is bare and stoichiometric. A learned potential (PET-OMat) chose its cut and starting positions, from which r²SCAN relaxed it, with its middle held. A reconstruction may have been missed, and no other thickness was tried."], "caution": "The crystal's structure or ground state is in some doubt; see the notes after the results.", "values": {"mean_surface_energy_J_per_m2": 0.92, "work_function_eV": [3.59, 3.19], "mean_tensile_surface_stress_averaged_over_directions_N_per_m": 0.2, "outer_atoms_move_out_from_slab_middle_A": [{"Li": -0.07}, {"Li": -0.12}]}, "structure": {"cell": {"a": 4.444, "c": 42.676}, "sites": [["Li", "6c", 0, 0, 0.0927], ["Li", "6c", 0, 0, 0.1542], ["Li", "6c", 0, 0, 0.3421], ["Li", "6c", 0, 0, 0.4034], ["Ag", "6c", 0, 0, 0.2805], ["Ag", "6c", 0, 0, 0.4649], ["Ge", "6c", 0, 0, 0.0297], ["Ge", "6c", 0, 0, 0.2166]], "relaxed_in": "r²SCAN", "starting_structure": "a measured one from the Crystallography Open Database", "slab": {"atoms": 48, "thickness_A": 11.5, "surface_cell": {"a": 4.44, "b": 14.45, "gamma": 98.8}}}, "ground_state": {"method": "r²SCAN", "program": "dft", "energy_above_hull_meV_per_atom": 0, "magnetic_order": "none"}, "notes_on_the_results": {"notes": ["The cut breaks 17.3 Li–Ag (2.67 to 3.08 Å), 11.0 Li–Li (2.62 to 2.78 Å), 9.5 Li–Ge (2.72 to 3.02 Å) and 7.9 Ag–Ge (2.64 to 2.75 Å) bonds per nm², besides 7.9 Li–Ge (3.05 to 3.09 Å) contacts, for the two new faces together.", "Another cut of this face gives 0.94 J/m², as the mean of its two sides.", "The remaining notes are on the crystal's structure and ground state.", "Only estimates put some other structures of this formula higher, so one may still be lower. They rest partly on a stored DFT result in the DFT code's r²SCAN+rVV10, shifted by a fit to the scale of the DFT code's r²SCAN, and partly on a structure that a learned potential relaxed, and DFT didn't."]}, "run_times": {"this_property": ["The learned potential PET-OMat, first guess at the structure, which DFT may not use (16 atoms): 10 s on 4 vCPUs (AMD EPYC).", "The learned potential PET-OMat, screening and relaxations of candidate slabs, 4 runs: from 1.8 min (at most 112 atoms, 1 face) to 4.3 min (at most 112 atoms, 13 faces) on 16 vCPUs, summing to 12 min.", "r²SCAN relaxation in a fixed cell, 4 runs (cell with vacuum): from 10 s (16 atoms, 81 k-points, 5 steps) to 3.9 min (96 atoms, 15 k-points, 5 steps) on 16 vCPUs, summing to 6.2 min.", "r²SCAN single point (16 atoms, 169 k-points, cell with vacuum): 13 s on 4 vCPUs (AMD EPYC).", "r²SCAN single point, 7 runs: from 28 s (16 atoms, 845 k-points) to 3.8 min (48 atoms, 52 k-points, cell with vacuum) on 16 vCPUs, summing to 12 min.", "Together these used 7.9 vCPU-hours.", "These runs were for 4 cuts of its faces together."]}}